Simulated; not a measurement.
{"formula": "La3TiIn12", "space_group": "P4/mmm", "property": "magnetic ground state among collinear orders", "method": {"name": "r²SCAN", "program": "dft", "known_error": "On metals with no moment on V to Ni or in an f shell in our tests, it told rightly whether a magnet has a net moment or is an antiferromagnet in 4 of 7, gave moments to 7 of 18 that have no magnetic order, and made weak magnets' moments several times too large. Its competing phases and elements may have used any of our builds. Put on one zero, their energies agreed within 0.13 meV per atom in nine of ten, but about one magnetic run in fifty ended in another state."}, "notes": ["The moments are spins alone, and a site's is that within a sphere whose radius is about 0.4 of its atom's shortest bond.", "A label such as La2 counts that element's sites, in the structure's order."], "caution": "Some of these results are doubtful; see the notes after them.", "structure": {"cell": {"a": 4.699, "c": 18.597}, "sites": [["La", "1a", 0, 0, 0], ["La", "2g", 0, 0, 0.2623], ["Ti", "1b", 0, 0, 0.5], ["In", "1c", 0.5, 0.5, 0], ["In", "1d", 0.5, 0.5, 0.5], ["In", "2h", 0.5, 0.5, 0.2543], ["In", "4i", 0, 0.5, 0.1301], ["In", "4i", 0, 0.5, 0.391]], "relaxed_in": "r²SCAN", "starting_structure": "a calculated one from the Alexandria database"}, "values": {"magnetic_order": "antiferromagnetic", "kind_of_order_is_decided_in_this_method": true, "net_moment_μB_per_formula_unit": 0.0, "site_moments_μB": {"La2": [0.03, -0.03], "Ti": [1.1, -1.1]}, "list_of_orders": [{"order": "the ground state's order (spins opposed in all of the Ti–Ti pairs at 4.69 Å and none at 18.62 Å)", "energy_meV_per_magnetic_atom": -26}, {"order": "spins opposed in half of the Ti–Ti pairs at 4.69 Å and none at 18.62 Å", "energy_meV_per_magnetic_atom": -22}, {"order": "spins opposed in all of the Ti–Ti pairs at 4.69 Å and all at 18.62 Å", "energy_meV_per_magnetic_atom": -19.3}, {"order": "spins opposed in half of the Ti–Ti pairs at 4.69 Å and all at 18.62 Å (0.9 μB on Ti)", "energy_meV_per_magnetic_atom": -13.2}, {"order": "no moments", "energy_meV_per_magnetic_atom": 0}]}, "ground_state": {"method": "r²SCAN", "program": "dft", "energy_above_hull_meV_per_atom": 45}, "notes_on_the_results": {"notes": ["By their coarse meshes of k-points, the list's energies can be several meV off.", "Spins are opposed in all of the Ti–Ti pairs at 4.70 Å and in none at 6.65 Å. The spins form alternating (110) layers, 3.3 Å apart. Only some starts reach its moments, and DFT often gives such a metal moments that the real one lacks, so this one's may not be real.", "This is the lowest state found from eight collinear starts. The list's distances and energies, per Ti, are from rougher runs with fewer k-points, on the structure relaxed from parallel spins. With the two compared states relaxed and with the full k-points, this state lies 42 meV per Ti below the state without moments. The list leaves out further states, from +0.2 up."]}}